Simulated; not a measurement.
{"formula": "Ce3Si2S8Br", "space_group": "C2/c", "property": "orbital make-up of the electronic states", "method": {"name": "r²SCAN, with Löwdin's projections of the states", "program": "our DFT code", "known_error": "In our tests on 61 crystals, our DFT code and VASP agreed within 0.05 eV on a centre and 1 point on a share nine times in ten, but another choice of orbitals often changes a share by 10 to 60% of itself, and typically moves a centre by 0.1 eV, or by 0.3 for an early metal's d and 0.7 for a metal's p."}, "notes": ["Our DFT code projects the states on free atoms' orbitals, made orthogonal by Löwdin's method, and our own script averages over energy, so counts and shares are approximate.", "A shell's centre is the mean energy of the middle 80% of its filled states, over all its element's atoms, and its marks are the means around their 10% and 90% points. Its count includes its share of the bonds, so a formally empty shell has one too.", "Energies are from the valence-band top, and states are counted down to −12 eV, or −17 for Ce 5d, Si 3p, S 3p and Br 4p. A shell may have gaps between its marks, so its centre is a mean and needn't be a level. Weight in a distant band can pull a mark far out, and the centre too.", "The shares of the highest filled and the lowest empty state are means over any states that are degenerate with them. Those within 0.3 eV can differ, since a flatter band nearby can outweigh that state.", "The rest of the states lies in shells that aren't named, such as most elements' outer s, or in no orbital, as between the atoms. Most metals' empty p shells aren't projected on, so their neighbours' counts and shares take in part of that weight.", "The d shell of Ce is wide enough to take in part of the neighbours' states, so its weight in the filled states can be too high.", "These states are calculated without spin–orbit coupling, which would split Br 4p and Ce 4f.", "The remaining notes are on the crystal's structure and ground state.", "r²SCAN leaves the 4f electron of trivalent Ce at the Fermi level, which can make an insulator a metal. A partly filled 4f shell has several states in r²SCAN, and a calculation can end in one that is up to 0.1 eV per atom above the lowest.", "r²SCAN can choose the wrong magnetic order, or give one to a crystal that really has none."], "caution": "The crystal's structure or ground state is in some doubt; see the notes after the results.", "values": {"filled_shells": {"Ce 5d": {"electrons_per_atom": 1.6, "centre_eV": null, "lower_mark_eV": null, "upper_mark_eV": -1.8}, "Ce 4f": {"electrons_per_atom": 1.2, "centre_eV": -0.2, "lower_mark_eV": -2.2, "upper_mark_eV": 0.0}, "Si 3p": {"electrons_per_atom": 2.1, "centre_eV": null, "lower_mark_eV": null, "upper_mark_eV": -3.8}, "S 3p": {"electrons_per_atom": 4.6, "centre_eV": -3.11, "lower_mark_eV": null, "upper_mark_eV": -1.5}, "Br 4p": {"electrons_per_atom": 5.4, "centre_eV": -2.62, "lower_mark_eV": -3.8, "upper_mark_eV": -1.7}}, "shares_within_0.3_eV_of_the_valence_band_top_percent": {"Ce 4f": 98, "S 3p": 1}, "shares_within_0.3_eV_of_the_conduction_band_bottom_percent": {"Ce 4f": 97, "S 3p": 1, "Ce 5d": 1, "the rest": 1}, "shares_of_the_highest_filled_state_percent": {"Ce 4f": 98, "S 3p": 1}, "shares_of_the_lowest_empty_state_percent": {"Ce 4f": 98, "S 3p": 1, "Ce 5d": 1, "the rest": 1}, "other_spins_edge_below_the_valence_band_top_eV": 0.03, "other_spins_edge_above_the_conduction_band_bottom_eV": 0.03, "top_and_bottom_have_opposite_spins": false}, "structure": {"cell": {"a": 15.817, "b": 7.783, "c": 11.015, "beta": 97.07}, "sites": [["Ce", "4e", 0, 0.1093, 0.25], ["Ce", "8f", 0.1953, 0.3778, 0.6845], ["Si", "8f", 0.1603, 0.0334, 0.0307], ["S", "8f", 0.067, 0.1549, 0.5506], ["S", "8f", 0.1457, 0.2473, 0.1434], ["S", "8f", 0.1489, 0.0924, 0.8421], ["S", "8f", 0.2167, 0.4288, 0.4151], ["Br", "4e", 0, 0.5055, 0.25]], "relaxed_in": "r²SCAN", "starting_structure": "a measured one from the Crystallography Open Database"}, "ground_state": {"method": "r²SCAN", "program": "our DFT code", "energy_above_hull_meV_per_atom": 0, "magnetic_order": "ferrimagnetic", "kind_of_order_is_decided_in_this_method": false}, "notes_on_the_results": {"notes": ["Part of Ce 5d lies far down, among the s bands, which pull its lower mark down to −12.5 eV, and can pull its centre too, which comes out at −4.20 eV, so neither is given as a value.", "Part of Si 3p lies far down, among the s bands, which pull its lower mark down to −13.2 eV, and can pull its centre too, which comes out at −7.65 eV, so neither is given as a value.", "Part of S 3p lies far down, among the s bands, which pull its lower mark down to −5.7 eV, so that isn't given as a value.", "The remaining notes are on the crystal's structure and ground state.", "The magnetic order is undecided, since the lowest states are too close to rank with confidence.", "Beside the open 4f shell of trivalent Ce, the gap in r²SCAN usually opens at the 4f levels, and one of this size was typically a third of HSE06's in our tests."]}, "run_times": {"this_property": ["Our DFT code, r²SCAN single point with density of states (28 atoms, 75 k-points, 320-point k-mesh for the density of states, spin-polarised): 21 min on 16 vCPUs (AMD EPYC)."]}}